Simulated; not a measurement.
{"property": "how strain changes a point defect's energies", "host": "bcc Mo", "formula": "Mo", "defect": "Mn on a site of Mo", "symbol": "Mn_Mo", "method": "Plane-wave PAW DFT, in a supercell of 128 sites with 6×6×6 k-points, Methfessel–Paxton smearing of 0.2 eV and the defect's own symmetry, at 0 K and without vibrations, dispersion or spin–orbit coupling. It started on that site and was rattled and relaxed, and no other site was searched. PBEsol relaxed the atoms to 0.005 eV/Å without strain, and to 0.01 at each strain of the series. r²SCAN and RPBE each moved the atoms again, without strain. Each method has its own lattice and elastic constants, and its cutoff's middle is 390 eV in PBEsol, 570 eV in r²SCAN and 390 eV in RPBE. Each relaxed cell was searched for lower electronic states of that symmetry. A strained one starts from the unstrained structure and magnetic order, so another form may come lower under strain. Dipoles come from the stress less the perfect supercell's, averaged over the defect's own symmetry.", "known_error": "On about 4×4×4 k-points the main method (PBEsol, or RPBE in Fe, Co and Ni) missed 63 measured volumes of solutes and vacancies in elemental metals by just over 25% of their mean size on average, with every clear sign right, which narrowly fails a mark that was set beforehand. It was worst in iron and for both vacancies that were checked, whose contractions came out about twice the measured ones. No compound was checked. The series' departures from straight lines depend on the k-mesh, and are unsure.", "definitions": "Strain and stress are positive in tension. The conventional cell's a lies along x and its b in the plane of x and y, and tensors are listed as xx, yy, zz, yz, xz and xy. The elastic dipole is minus the formation energy's slope in the strain, with the atoms' chemical potentials fixed. The relaxation volume is that energy's slope in the pressure, where 1 Å³ is 6.24 meV/GPa. It's the crystal's change of volume at a fixed number of sites. An atom's listed neighbours are only its nearest, and may leave out bonds that are over about a tenth longer. Under biaxial strain the crystal is a film on the named plane with a free face, and under uniaxial stress a bar along the named direction with free sides, both by linear elasticity.", "notes": ["In RPBE the program doubted the state or energy of the defect (unfinished_search).", "At a biaxial strain of -2% in PBEsol, the defect may have changed its form, as its spin moved.", "At some strains the program doubted the state or energy of the defect (unfinished_search)."], "host_crystal": {"space_group": "Im-3m", "a_b_c_Å": {"PBEsol": [3.13, 3.13, 3.13], "r²SCAN": [3.151, 3.151, 3.151], "RPBE": [3.175, 3.175, 3.175]}, "volume_per_atom_Å3": {"PBEsol": 15.33, "r²SCAN": 15.64, "RPBE": 16.0}, "bulk_modulus_GPa": {"PBEsol": 280, "r²SCAN": 272, "RPBE": 249}, "elastic_constants_in_PBEsol_GPa": {"C11": 498, "C12": 171, "C44": 106}}, "structure_in_PBEsol": {"point_group_within_0.04_Å": "m-3m", "in_words": "One Mn has 8 Mo at 2.70 Å, and lies on a site of Mo, which in the perfect crystal has 8 neighbours at a mean 2.71 Å. The largest moments, in μB, are 2.18 on Mn.", "nearest_atoms_Å": ["Mn 0.00 0.00 0.00", "Mo 1.56 1.56 -1.56", "Mo -1.56 -1.56 1.56", "Mo -1.56 -1.56 -1.56", "Mo -1.56 1.56 -1.56", "Mo 1.56 1.56 1.56", "Mo 1.56 -1.56 -1.56", "Mo 1.56 -1.56 1.56", "Mo -1.56 1.56 1.56"]}, "change_in_the_cell's_moment_μB": {"PBEsol": 2.3, "r²SCAN": 3.1, "RPBE": 2.7}, "guest's_moment_μB": {"PBEsol": 2.2, "r²SCAN": 3.4, "RPBE": 2.8}, "Bader_charges_and_volumes_in_PBEsol": "Mn +0.03 e and 12.4 Å³", "elastic_dipole_eV": {"PBEsol": [-5.9, -5.9, -5.9, 0.0, 0.0, 0.0], "r²SCAN": [-3.1, -3.1, -3.1, 0.0, 0.0, 0.0], "RPBE": [-3.9, -3.9, -3.9, 0.0, 0.0, 0.0]}, "relaxation_volume_Å3": {"PBEsol": -3.4, "r²SCAN": -1.8, "RPBE": -2.5}, "slopes_of_the_formation_energy": {"meV_per_%_of_biaxial_strain": {"(1 1 0)": {"PBEsol": 64, "r²SCAN": 34, "RPBE": 44}}, "meV_per_%_of_strain_under_uniaxial_stress": {"[1 0 0]": {"PBEsol": 29, "r²SCAN": 16, "RPBE": 20}}}, "agreement_of_the_methods": "Each of the defect's volumes and slopes has 3 methods. Of the 3 that aren't close to zero, they agree on every sign, and their range is a median 46% of the largest size.", "series_in_PBEsol": {"hydrostatic_pressure": {"volume_change_%": [-1.5, 0.0, 1.5], "pressure_GPa": [4.34, 0.0, -4.06], "defect": {"change_in_formation_energy_meV": [-93, 0, 83], "mean_distance_from_Mn_to_its_8_nearest_Mo_Å": [2.686, 2.703, 2.72]}}, "biaxial_strain_on_(1 1 0)": {"strain_%": [-2.0, -1.0, 0.0, 1.0, 2.0], "stress_GPa": [-10.17, -4.84, 0.0, 4.36, 8.28], "volume_change_per_unit_strain": 1.09, "defect": {"change_in_formation_energy_meV": [-154, -70, 0, 59, 105], "mean_distance_from_Mn_to_its_8_nearest_Mo_Å": [2.678, 2.691, 2.703, 2.715, 2.727]}}, "uniaxial_stress_along_[1 0 0]": {"strain_%": [-1.0, 0.0, 1.0], "stress_GPa": [-4.2, 0.0, 4.0], "volume_change_per_unit_strain": 0.49, "defect": {"change_in_formation_energy_meV": [-32, 0, 25], "mean_distance_from_Mn_to_its_8_nearest_Mo_Å": [2.698, 2.703, 2.708]}}}, "run_times": ["PBEsol relaxation, in the DFT code (128 atoms): 74 s on 32 vCPUs (AMD EPYC).", "PBEsol relaxation and search for lower states of the perfect supercell, in the DFT code (128 atoms): 113 s on 32 vCPUs (AMD EPYC).", "PBEsol relaxation and search for lower states, in the DFT code (128 atoms): 198 s on 32 vCPUs (AMD EPYC).", "PBEsol relaxations and searches for lower states under strain of the perfect supercell, in the DFT code, 3 runs (128 atoms): 189 to 1,262 s each on 32 vCPUs (AMD EPYC).", "PBEsol relaxations and searches for lower states under strain, in the DFT code, 3 runs (128 atoms): 598 to 2,618 s each on 32 vCPUs (AMD EPYC).", "r²SCAN relaxation and search for lower states of the perfect supercell, in the DFT code (128 atoms): 117 s on 32 vCPUs (AMD EPYC).", "r²SCAN relaxation and search for lower states, in the DFT code (128 atoms): 439 s on 32 vCPUs (AMD EPYC).", "RPBE relaxation and search for lower states of the perfect supercell, in the DFT code (128 atoms): 63 s on 32 vCPUs (AMD EPYC).", "RPBE relaxation and search for lower states, in the DFT code (128 atoms): 396 s on 32 vCPUs (AMD EPYC)."]}